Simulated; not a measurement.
{"formula": "Ta5Sn2Si", "space_group": "I4/mcm", "property": "Bader charges", "method": {"name": "r²SCAN, with Bader's analysis of the density", "program": "our DFT code", "known_error": "In our tests on over 100 crystals, our DFT code's and VASP's mean charges of an element differed by 0.01 e in the median, and by about 0.3 e at most, in perchlorates, where our DFT code's match a calculation with all the electrons."}, "notes": ["Sites are numbered by element in the order of the structure's list, and are given only where an element's atoms differ by 0.05 e or more.", "A Bader charge is not an oxidation state: in a salt it's usually smaller, and in an alloy it also counts how the atoms share the space.", "Our own script averages the atoms' charges, and gives any maximum of the density on a bond between two like atoms of a non-metal or metalloid to those atoms.", "Electrons between the atoms, as in an electride, count as an atom's unless the density has a maximum there.", "The values leave out spin–orbit coupling.", "The remaining notes are on the crystal's structure and ground state.", "r²SCAN puts grey tin, the reference for Sn, about 0.1 eV per atom too far below white tin, the metal (against the real difference in Mehl et al., arXiv:2010.07168). So a metal's formation energy can be about 0.1 eV too high for each Sn atom, as our fit to measured intermetallics also finds, with a wide scatter. That changes its energy above the hull only where elemental Sn is a competing phase."], "values": {"mean_charges_e": {"Ta": 0.62, "Sn": -0.95, "Si": -1.19}, "charges_of_unlike_sites_e": {"Ta1": 0.43, "Ta2": 0.67}, "mean_basin_volumes_Å3": {"Ta": 16.7, "Sn": 21.4, "Si": 16.3}}, "structure": {"cell": {"a": 10.528, "c": 5.15}, "sites": [["Ta", "4b", 0, 0.5, 0.25], ["Ta", "16k", 0.0691, 0.2122, 0], ["Sn", "8h", 0.1695, 0.6695, 0], ["Si", "4a", 0, 0, 0.25]], "relaxed_in": "r²SCAN", "starting_structure": "a guess, made by putting other elements into another crystal's structure, and relaxing or resizing it with learned potentials"}, "ground_state": {"method": "r²SCAN", "program": "our DFT code", "energy_above_hull_meV_per_atom": 50, "magnetic_order": "none"}, "run_times": {"this_property": ["Our DFT code, r²SCAN single point with Bader charges (16 atoms, 320 k-points): 50 s on 4 vCPUs (AMD EPYC)."]}}